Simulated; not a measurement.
{"formula": "VC", "space_group": "Fm-3m", "property": "optical response and colour of a metal", "method": {"name": "r²SCAN", "program": "dft", "known_error": "In our tests on 21 metals, its reflectance near 633 nm missed the measured one by 4 percentage points in the median, but by 19 to 28 in copper, TiN and AuAl₂, and in an earlier test by 38 in VN."}, "notes": ["The spectrum is that of independent particles, without local fields or spin–orbit coupling. The free electrons' damping isn't calculated, but taken as 0.1 eV. The transitions between bands are smeared by 0.1 eV, and their lifetimes, which would smooth peaks and dips, are left out.", "A reflectance is a flat surface's at normal incidence, and the colour is that of its mirror reflection in daylight. They and ε are means over polarisations. The film is free-standing and has that mean ε, and the sunlight is AM1.5G. The sphere is far smaller than the wavelength, and a value for a range is a mean over photon energy.", "The lowest plasmon is taken as the first energy at which ε₁ rises through zero with an ε₂ under 2, or under 5 if that zero is sharp. The strongest peak of energy loss can lie far higher. Over 8 eV ε₁ often grazes zero, so the plasmon can be many eV wide, and another zero could have counted. Its energy hasn't been tested against measurement."], "structure": {"cell": {"a": 4.144}, "sites": [["V", "4a", 0, 0, 0], ["C", "4b", 0.5, 0.5, 0.5]], "relaxed_in": "r²SCAN", "starting_structure": "a calculated one from the Alexandria database"}, "values": {"unscreened_plasma_energy_of_free_electrons_eV": 6.29, "lowest_plasmon_eV": 12.75, "interband_onset_eV": null, "reflectance_percent": {"450 nm": 55, "550 nm": 62, "633 nm": 50, "650 nm": 52}, "permittivity_at_633_nm": {"ε1": 9.8, "ε2": 21}, "interband_ε2": {"0.5 eV": 7.8, "0.75 eV": 7.2, "1 eV": 6.5, "1.25 eV": 10, "1.5 eV": 15, "2 eV": 21, "3 eV": 15, "5 eV": 15}, "colour_CIELAB": {"L*": 81, "a*": -9, "b*": 3, "C*": 10}, "sunlight_absorbed_by_an_opaque_piece_percent": 43, "daylight_through_a_10_nm_film_percent": 14, "absorption_of_a_small_sphere_in_water_um2_per_um3": {"400 to 700 nm": 12, "700 to 1350 nm": 6.6}, "mean_interband_ε2_from_800_to_2500_nm": 9.1}, "ground_state": {"method": "r²SCAN", "program": "dft", "energy_above_hull_meV_per_atom": 72, "magnetic_order": "none"}, "notes_on_the_results": {"notes": ["The mean ε₁ first rises through zero at 1.17 eV, but with an ε₂ of 11 that is too damped to count as a plasmon. The lowest zero that is sharp, or has little loss, is the plasmon at 12.75 eV.", "Up to 8 eV, the mean ε₂ of the transitions between bands has local peaks of 38 at 2.2 eV, 16 at 5.2 eV and 14 at 7.1 eV. It is already over 1 at 0.3 eV, the lowest energy that is looked at, so no onset is given. A clear window, in which it stays under 1 just above the plasmon, is looked for only where the plasmon lies under 5 eV.", "Between 0.5 and 5 eV, a small sphere of it in water absorbs with its most prominent peak at 1.12 eV, where its cross-section for each volume is 12 μm² per μm³ and ε is −3.1 + 10i. By 5 eV that cross-section has risen further, to 32. The sphere's plasmon needs ε₁ near −3.5 and a small ε₂."]}, "run_times": {"this_property": ["r²SCAN single point with independent-particle optics (2 atoms, 15×15×15 k-mesh, 13 empty bands): 10 s on 4 vCPUs (AMD EPYC)."]}}